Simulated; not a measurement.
{"fragment": "Mo(CH3NCH2)(N(CH3)2)3", "formula": "MoC8H23N4", "face": "Mo₃Si(110)", "about": "Part of a network of reactions for the thermal atomic layer deposition of Mo3Si on itself. The slab was cut from the crystal at rev-vdW-DF2's lattice (a = 4.891 Å), and is 6.7 Å thick, with its lowest 44% of atoms held and Si outermost. In rev-vdW-DF2 it had the lowest surface energy of 15 endings of 5 low-index faces that aren't polar, each in its smallest cell, at chemical potentials midway between those of the film's equilibria with its two neighbouring solids. In rev-vdW-DF2's tests of this slab with Cl, CO and an adatom, a finer k-mesh than the energies' moved an energy of adsorption by up to 0.008 eV (0.5%), a wider cell (where the site was the same) by 0.005 eV (0.3%), and more held layers by 0.05 eV (3.1%), where the percentages are of those energies' mean size.", "method": "Plane-wave PAW DFT. rev-vdW-DF2 made the structures and vibrations, from starts that learned potentials proposed, and r²SCAN+rVV10, optB88-vdW and RPBE are single points on those structures. optB88-vdW is close kin to rev-vdW-DF2, so their agreement shows little, and RPBE has no dispersion, so it binds large fragments too weakly. A star marks what is adsorbed. Each fragment is alone in its cell on a clean face, where a film that grows is crowded and rough. Energies are electronic, with no zero-point energy unless they say so. The slab is Mo72Si36, with its lowest 48 atoms held, in a cell of 2.03 nm² by 25 Å, with a dipole correction. Its k-mesh is 2×2 shifted for structures and 2×2 shifted for energies, which are extrapolated from a Gaussian smearing of 0.2 eV. Each energy had a search for lower electronic states. rev-vdW-DF2's also tested for a magnet, and the other methods have spin only where it found one. Free molecules and solids were relaxed in rev-vdW-DF2 too, in cells and meshes of their own, and each method has one cutoff for them and the slab. Atoms count as bonded within 1.22 times the sum of their covalent radii plus 0.1 Å, and hollows of different stacking aren't told apart. Wavenumbers are with the slab held still, so by the reduced mass the stretch of a bond to one of its atoms is too low, by up to about half where that atom is much the lighter.", "search": "The learned potential PET-MAD relaxed 112 starts, which were made by docking it at random sites. It then tried 96 changes to the lowest. Another learned potential relaxed 144 more starts. DFT relaxed 4 of the proposed structures.", "known_errors": ["Against 9 binding energies of H, O and small molecules on Ru, Rh and Ir, derived from measurements, the mean absolute error was 0.33 eV (29% of the mean size) in rev-vdW-DF2, 0.49 (43%) in r²SCAN+rVV10, 0.33 (29%) in optB88-vdW and 0.29 (25%) in RPBE. In rev-vdW-DF2, all of them were too strong. RPBE's error is mostly that of NH₃ and two alkanes, which it binds too weakly or not at all. In rev-vdW-DF2, 7 differences between them of over 0.2 eV (0.61 on average) were 25% off, and 100% had the right sign. So rev-vdW-DF2 missed our pass mark (0.2 eV and 25%, with differences under 50% off and 85% right in sign). Trends between faces are barely tested. No measured case had a halogen, a precursor or a large ligand, or was on Mo or a compound.", "In all 26 whole reactions that were checked against tabulated enthalpies (of metal halides, carbonyls and RuO₄), all four methods put the way from the gaseous precursor to the film too far uphill, by a mean 1.6 to 1.9 eV a molecule (47% to 57% of the mean size). Their spread doesn't show this error, and how it's shared among the steps is unknown.", "A random 75 early fragments were searched again, about three times as hard and from another seed. In rev-vdW-DF2 that found a state over 0.1 eV lower (3% of a mean formation energy) in 6 of them, by at most 0.8 eV. The larger ones among them had had about 50 to 65 starts on PET-MAD, where later ones have 112."], "first_starts_that_became_something_else_on_PET-MAD": {"Mo(CH3NCH2)(N(CH3)2)2* + N(CH3)2*": 12, "Mo(N(CH3)2)3* + CH3NCH2*": 9}, "formation_energy_eV": {"reaction": "Mo(solid) + 8 CH4(g) + 4 NH3(g) → Mo(CH3NCH2)(N(CH3)2)3* + 10.5 H2(g)", "rev-vdW-DF2": 6.23, "r²SCAN+rVV10": 7.15, "optB88-vdW": 5.9, "RPBE": 10.92, "range": "5.02 eV, 66% of their mean size (1.25 eV without RPBE)", "signs": "agree"}, "in_rev-vdW-DF2": {"bonded": "Mo to 2 Mo and 2 Si; C to 1 Mo; N to 1 Si (×3)", "bonds_to_the_slab_Å": {"Mo1–Mo(s)": [2.49, 2.85], "Mo1–Si(s)": [2.72, 2.73], "C2–Mo(s)": [2.34], "N5–Si(s)": [1.76], "N14–Si(s)": [1.86], "N32–Si(s)": [1.85]}, "own_bonds_Å": {"Mo1–C2": 2.51, "C2–N5": 1.44, "N5–C6": 1.45, "Mo1–N14": 2.32, "C10–N14": 1.48, "N14–C15": 1.48, "Mo1–N23": 2.0, "C19–N23": 1.46, "N23–C24": 1.45, "Mo1–N32": 2.25, "C28–N32": 1.48, "N32–C33": 1.47}, "bader_charge_e": -1.8, "bader_charges_e": {"Mo1": 1.07, "C2": -0.04, "N5": -1.4, "C6": 0.34, "C10": 0.27, "N14": -1.34, "C15": 0.3, "C19": 0.33, "N23": -1.04, "C24": 0.34, "C28": 0.27, "N32": -1.35, "C33": 0.31}, "work_function_eV": {"clean": 4.7, "with_it": 3.75}, "d_band_centre_of_the_bonded_atoms_when_clean_eV": -0.28, "largest_move_of_a_slab_atom_Å": 0.15, "poses_and_their_eV_above_it_on_the_structures_mesh": [["Mo to 2 Mo and 2 Si; C to 1 Mo; N to 1 Si (×3)", 0.0], ["Mo to 2 Mo and 2 Si; C to 1 Mo; H to 1 Mo; N to 1 Si (×2); N to 1 Mo", 0.09], ["Mo to 2 Mo and 2 Si; C to 1 Mo and 1 Si; N to 1 Si (×2)", 0.19], ["Mo to 2 Mo and 2 Si; C to 1 Mo; N to 1 Si (×2); N to 1 Mo", 0.2]], "structure_Å": "Mo1 0.00 0.00 1.70; C2 2.19 -1.22 1.68; H3 3.02 -0.51 1.46; H4 1.81 -0.94 2.70; N5 2.70 -2.57 1.73; C6 3.44 -2.98 2.90; H7 3.74 -4.04 2.79; H8 2.82 -2.89 3.81; H9 4.36 -2.37 3.05; C10 0.67 3.13 2.23; H11 -0.32 3.18 1.73; H12 1.29 4.00 1.95; H13 0.47 3.18 3.31; N14 1.36 1.87 1.88; C15 2.65 1.87 2.60; H16 3.21 2.80 2.37; H17 3.28 1.03 2.31; H18 2.48 1.83 3.69; C19 -0.39 0.85 4.50; H20 -0.41 1.88 4.90; H21 -0.89 0.20 5.25; H22 0.66 0.53 4.42; N23 -1.07 0.76 3.21; C24 -2.42 1.27 3.31; H25 -2.97 1.12 2.37; H26 -2.98 0.78 4.13; H27 -2.41 2.36 3.52; C28 -0.42 -3.03 2.62; H29 0.59 -3.17 2.20; H30 -0.33 -2.79 3.70; H31 -0.98 -3.97 2.52; N32 -1.13 -1.94 1.93; C33 -2.50 -1.85 2.48; H34 -2.45 -1.62 3.55; H35 -3.02 -2.81 2.33; H36 -3.06 -1.06 1.96; Mo(s) -1.11 0.64 -0.44; Mo(s) 1.50 -0.92 -0.54; Si(s) -1.02 -1.94 0.08; Si(s) 1.42 1.61 0.04; Si(s) 2.96 -3.10 0.07"}, "run_times": ["a search for a fragment's poses with the learned potential PET-MAD (144 atoms): 1,718 s on 16 vCPUs (Intel Xeon).", "relaxations with a learned potential, and not DFT (144 atoms): 32 s on one shared H100.", "rev-vdW-DF2 relaxation of a slab, 5 runs (108 to 144 atoms): 55 to 1,269 s each on 16 vCPUs (AMD EPYC, Intel Xeon).", "rev-vdW-DF2 single point on a slab, with a search for lower electronic states, 4 runs (108 to 144 atoms): 33 to 483 s each on 16 vCPUs (AMD EPYC, Intel Xeon).", "r²SCAN+rVV10 single point on a slab, with a search for lower electronic states, 2 runs (108 to 144 atoms): 122 to 307 s each on 16 vCPUs (AMD EPYC, Intel Xeon).", "optB88-vdW single point on a slab, with a search for lower electronic states, 2 runs (108 to 144 atoms): 48 to 119 s each on 16 vCPUs (AMD EPYC, Intel Xeon).", "RPBE single point on a slab, with a search for lower electronic states, 2 runs (108 to 144 atoms): 31 to 103 s each on 16 vCPUs (AMD EPYC, Intel Xeon).", "rev-vdW-DF2 force constants of an adsorbate by finite differences in the DFT code, 6 runs (144 atoms): 1,085 to 4,361 s each on 16 vCPUs (AMD EPYC, Intel Xeon)."]}